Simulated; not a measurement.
{"material": "amorphous La₀.₆Hf₀.₄O₁.₄₆N₀.₁₆ on 4H-SiC", "family": "amorphous insulators on GaN and silicon carbide", "design": {"channel": "4H-SiC", "host": "La", "guest": "Hf", "share": 0.4, "nitrogen": 0.1}, "what": "one cell of amorphous La₀.₆Hf₀.₄O₁.₄₆N₀.₁₆", "formula": "Hf15La22N6O54", "method": "Quenched from the melt with the learned potential PET-MAD, which also gave the vibrations, and relaxed with its cell in r²SCAN (our DFT code). The gap with vibrations is from one snapshot, so its difference from the gap at rest is noisy. A gap is at Γ. It passes over one filled level for every 20 anions, and up to as many empty ones that are spread over fewer than ten atoms. The optical permittivity is from r²SCAN in VASP.", "check_against_measurements": {"summary": "Barriers for holes were compared with 18 photoemission values from three groups, mostly of simple oxides on GaN. A change of insulator within one group's values was 0.63 eV off, against 1.03 eV for predicting no change, but among the metal oxides alone it was hardly better than predicting no change. Barriers for electrons failed the same check (1.6 eV off, no better than no change), and oxynitrides, the interface's own dipole and the other properties are unchecked.", "properties": {"barrier for holes": {"bar": "missed, with an error in a change of 0.63 eV, where 0.5 was allowed and predicting no change gives 1.03", "least_change_taken_as_resolved": "0.65 eV"}}, "failed": {"barrier for electrons": "an error in a change of 1.63 eV, against a bar of 0.50 and 1.60 for predicting no change"}}, "known_limit": "Against 12 measured cases on GaN and SiC, ten of this method's conduction edges were within about 0.8 eV, as often high as low. MgO's was about 3 eV too low, and that of an oxide of Al and Ti 1.5 eV too high. So a change in the barrier for electrons between insulators was no better than predicting none.", "caveats": ["By our own rule, a cell is partly crystallised if its cations' strongest Bragg peak is over half a perfect crystal's. Glassy ones have 0.15 to 0.4 of it, and some lie between.", "The hybrid's gaps of these glasses can miss those of real films by about 2 eV either way. Silica's is 9.9 eV against a measured 8.9 (Afanas'ev and Stesmans, 2000), and MgO's barriers on GaN are 2.3 eV for holes and 0.1 for electrons, against a measured 1.2 and 2.8 (Supardan and colleagues, 2019)."], "quench_ps": 13.8, "partly_crystallised": false, "density_g_cm3": 7.285, "optical_permittivity_zz": 4.475, "gap_ev": {"r2scan": 3.494, "hse06": 4.372, "dielectric_dependent_pbe0": 4.897, "dielectric_dependent_pbe0_with_vibrations": 4.552}, "cations": {"Hf": {"anions_around": 5.733, "median_bond_angstrom": 2.079}, "La": {"anions_around": 6.455, "median_bond_angstrom": 2.469}}, "largest_force_left_ev_angstrom": 0.051, "structure_from_learned_potential": {"lattice_angstrom": [[11.447, 0.0, 0.0], [0.0, 11.447, 0.0], [0.0, 0.0, 11.447]], "sites_fractional": [["Hf", 0.6448, 0.9791, 0.1647], ["O", 0.1893, 0.6828, 0.9404], ["Hf", 0.7082, 0.8924, 0.6849], ["O", 0.4134, 0.201, 0.6212], ["O", 0.1212, 0.2334, 0.1094], ["O", 0.556, 0.6551, 0.4304], ["Hf", 0.4289, 0.4458, 0.0681], ["Hf", 0.3042, 0.2617, 0.7579], ["La", 0.4213, 0.9591, 0.7393], ["Hf", 0.6974, 0.6073, 0.5385], ["La", 0.3605, 0.5961, 0.3718], ["La", 0.4709, 0.8879, 0.439], ["La", 0.1382, 0.8745, 0.9287], ["O", 0.024, 0.5269, 0.097], ["O", 0.1937, 0.4084, 0.7795], ["O", 0.8242, 0.8539, 0.8131], ["La", 0.8591, 0.3712, 0.7519], ["O", 0.325, 0.7214, 0.1707], ["Hf", 0.694, 0.7718, 0.9389], ["O", 0.1871, 0.2405, 0.6173], ["O", 0.0685, 0.7607, 0.1559], ["N", 0.2423, 0.9864, 0.5593], ["O", 0.1807, 0.5604, 0.2832], ["O", 0.3819, 0.2879, 0.1463], ["La", 0.9411, 0.6964, 0.7062], ["N", 0.6558, 0.3247, 0.7533], ["La", 0.1351, 0.4452, 0.5813], ["La", 0.69, 0.1661, 0.5868], ["O", 0.8384, 0.7514, 0.2659], ["La", 0.1852, 0.3449, 0.2665], ["O", 0.4216, 0.3991, 0.7715], ["N", 0.7628, 0.7624, 0.5773], ["O", 0.1313, 0.6395, 0.6557], ["O", 0.8268, 0.0067, 0.5975], ["O", 0.5723, 0.9633, 0.5878], ["Hf", 0.1843, 0.8159, 0.5878], ["O", 0.0773, 0.8755, 0.7266], ["O", 0.7153, 0.5922, 0.8895], ["N", 0.5774, 0.7735, 0.0724], ["La", 0.9844, 0.6234, 0.3323], ["La", 0.0215, 0.1081, 0.6277], ["O", 0.5906, 0.83, 0.8045], ["O", 0.3321, 0.7821, 0.6806], ["O", 0.3217, 0.5194, 0.5634], ["Hf", 0.9077, 0.8595, 0.1376], ["O", 0.9572, 0.5393, 0.8398], ["O", 0.6191, 0.8808, 0.3069], ["Hf", 0.5957, 0.2069, 0.8702], ["O", 0.4922, 0.4974, 0.2179], ["O", 0.754, 0.9205, 0.0318], ["La", 0.3046, 0.6017, 0.7801], ["O", 0.6662, 0.0705, 0.776], ["O", 0.653, 0.3288, 0.4546], ["O", 0.8431, 0.5179, 0.605], ["O", 0.4166, 0.0798, 0.383], ["O", 0.8141, 0.9944, 0.2291], ["O", 0.6334, 0.1474, 0.2137], ["Hf", 0.4117, 0.8375, 0.0642], ["O", 0.2549, 0.4667, 0.0586], ["O", 0.5844, 0.5524, 0.6688], ["O", 0.8634, 0.7283, 0.0169], ["N", 0.8766, 0.2587, 0.5684], ["La", 0.8468, 0.8915, 0.4186], ["O", 0.335, 0.3302, 0.4091], ["La", 0.7387, 0.3174, 0.1229], ["La", 0.1903, 0.898, 0.2927], ["La", 0.5013, 0.2497, 0.309], ["O", 0.0124, 0.4369, 0.4131], ["Hf", 0.8772, 0.5511, 0.001], ["La", 0.8523, 0.0505, 0.8973], ["O", 0.0039, 0.9339, 0.2889], ["Hf", 0.1772, 0.6253, 0.1067], ["O", 0.4744, 0.9962, 0.105], ["Hf", 0.2792, 0.1439, 0.483], ["O", 0.0293, 0.779, 0.4795], ["Hf", 0.8434, 0.3749, 0.437], ["O", 0.2059, 0.1851, 0.8794], ["O", 0.9916, 0.9819, 0.0359], ["La", 0.4807, 0.3927, 0.5748], ["N", 0.1479, 0.1502, 0.3589], ["O", 0.4286, 0.1527, 0.8605], ["O", 0.8729, 0.3668, 0.9769], ["O", 0.7153, 0.1642, 0.9882], ["O", 0.7579, 0.5181, 0.1274], ["O", 0.2876, 0.7738, 0.4314], ["La", 0.0855, 0.3472, 0.9468], ["O", 0.564, 0.3591, 0.9802], ["O", 0.4577, 0.5632, 0.9335], ["O", 0.9662, 0.1934, 0.7998], ["La", 0.6518, 0.6539, 0.236], ["La", 0.9849, 0.1298, 0.2291], ["Hf", 0.5837, 0.4838, 0.8338], ["O", 0.8621, 0.2879, 0.2866], ["O", 0.2453, 0.9444, 0.1068], ["O", 0.3466, 0.883, 0.9091], ["O", 0.7794, 0.5455, 0.3889], ["La", 0.311, 0.1241, 0.0445]]}, "structure_after_r2scan": {"lattice_angstrom": [[11.701, 0.076, -0.035], [0.076, 11.281, -0.139], [-0.035, -0.139, 11.54]], "sites_fractional": [["Hf", 0.6441, 0.9673, 0.1495], ["O", 0.2472, 0.7266, 0.9762], ["Hf", 0.7013, 0.8834, 0.6777], ["O", 0.3974, 0.1817, 0.6306], ["O", 0.1298, 0.2376, 0.1065], ["O", 0.5567, 0.6494, 0.4243], ["Hf", 0.4366, 0.447, 0.0648], ["Hf", 0.3039, 0.2625, 0.7624], ["La", 0.4374, 0.9764, 0.7527], ["Hf", 0.6969, 0.5954, 0.53], ["La", 0.3609, 0.6022, 0.3692], ["La", 0.4899, 0.8664, 0.4348], ["La", 0.1633, 0.9028, 0.9076], ["O", 0.0378, 0.555, 0.0571], ["O", 0.1974, 0.4123, 0.794], ["O", 0.8089, 0.8338, 0.8064], ["La", 0.8547, 0.3716, 0.7507], ["O", 0.326, 0.7406, 0.205], ["Hf", 0.6764, 0.7754, 0.9332], ["O", 0.1844, 0.251, 0.6203], ["O", 0.0751, 0.7548, 0.1859], ["N", 0.1886, 0.9948, 0.5511], ["O", 0.1857, 0.5565, 0.2756], ["O", 0.389, 0.2929, 0.1484], ["La", 0.9371, 0.7043, 0.6939], ["N", 0.654, 0.319, 0.7491], ["La", 0.1301, 0.4547, 0.5978], ["La", 0.6883, 0.1627, 0.589], ["O", 0.8505, 0.7412, 0.2756], ["La", 0.2036, 0.3388, 0.2713], ["O", 0.4192, 0.4059, 0.7626], ["N", 0.7531, 0.759, 0.5593], ["O", 0.1383, 0.6473, 0.6849], ["O", 0.8235, 0.9969, 0.6062], ["O", 0.5704, 0.9621, 0.5829], ["Hf", 0.1797, 0.824, 0.601], ["O", 0.0571, 0.8914, 0.7324], ["O", 0.7106, 0.5885, 0.8865], ["N", 0.5704, 0.7856, 0.0785], ["La", 0.0023, 0.6322, 0.347], ["La", 0.0175, 0.1025, 0.6284], ["O", 0.58, 0.8193, 0.792], ["O", 0.2999, 0.8194, 0.7293], ["O", 0.3075, 0.5106, 0.545], ["Hf", 0.9274, 0.8449, 0.1439], ["O", 0.945, 0.5483, 0.8259], ["O", 0.6416, 0.8907, 0.3143], ["Hf", 0.6091, 0.2077, 0.8732], ["O", 0.4905, 0.5229, 0.2048], ["O", 0.7052, 0.9464, 0.9879], ["La", 0.3015, 0.6053, 0.8034], ["O", 0.6534, 0.0619, 0.7746], ["O", 0.5995, 0.269, 0.4466], ["O", 0.854, 0.5182, 0.5885], ["O", 0.3825, 0.0365, 0.3956], ["O", 0.8167, 0.9755, 0.1978], ["O", 0.6366, 0.1452, 0.1734], ["Hf", 0.4001, 0.8419, 0.0805], ["O", 0.2663, 0.4795, 0.048], ["O", 0.5915, 0.5409, 0.6565], ["O", 0.8386, 0.7405, 0.0292], ["N", 0.871, 0.2577, 0.5631], ["La", 0.8307, 0.9005, 0.4081], ["O", 0.3475, 0.2992, 0.4077], ["La", 0.7478, 0.3189, 0.1207], ["La", 0.1993, 0.9135, 0.3114], ["La", 0.4896, 0.1843, 0.2988], ["O", 0.0277, 0.4332, 0.4152], ["Hf", 0.875, 0.5607, 0.9898], ["La", 0.8569, 0.0325, 0.8864], ["O", 0.0011, 0.9395, 0.303], ["Hf", 0.1863, 0.6318, 0.1125], ["O", 0.4622, 0.9905, 0.1598], ["Hf", 0.2668, 0.1417, 0.4888], ["O", 0.032, 0.7592, 0.5005], ["Hf", 0.869, 0.3734, 0.4326], ["O", 0.2108, 0.1652, 0.8693], ["O", 0.9927, 0.9577, 0.0249], ["La", 0.4681, 0.3796, 0.5636], ["N", 0.1504, 0.1552, 0.3502], ["O", 0.4369, 0.1717, 0.869], ["O", 0.8861, 0.38, 0.9774], ["O", 0.7524, 0.1871, 0.9628], ["O", 0.7672, 0.5226, 0.1227], ["O", 0.2925, 0.7779, 0.4595], ["La", 0.0831, 0.3479, 0.9483], ["O", 0.5737, 0.364, 0.9785], ["O", 0.4634, 0.5658, 0.9302], ["O", 0.9646, 0.1973, 0.8009], ["La", 0.6606, 0.6506, 0.2312], ["La", 0.9977, 0.1252, 0.217], ["Hf", 0.5809, 0.4819, 0.8243], ["O", 0.8715, 0.278, 0.2823], ["O", 0.2345, 0.9583, 0.1165], ["O", 0.3686, 0.9374, 0.935], ["O", 0.7581, 0.5088, 0.3826], ["La", 0.3173, 0.1263, 0.0415]]}, "run_times": ["r²SCAN and HSE06 on the channel's crystal in our DFT code (8 atoms): 8 s on 16 vCPUs (Intel Xeon).", "melt, quench and vibrations of the glass with PET-MAD, 6 runs (97 atoms): 1,845 to 2,354 s each on 4 vCPUs (AMD EPYC).", "r²SCAN relaxation of the glass in our DFT code, 6 runs (97 atoms): 405 to 953 s each on 16 vCPUs (AMD EPYC, Intel Xeon).", "levels of the glass in our DFT code, once with HSE06 and twice with dielectric-dependent PBE0, 6 runs (97 atoms): 450 to 757 s each on 16 vCPUs (AMD EPYC, Intel Xeon).", "melt and quench of the insulator on the channel with PET-MAD, 10 runs (271 atoms): 576 to 1,571 s each on 16 vCPUs (AMD EPYC, Intel Xeon).", "r²SCAN relaxation of the stack in our DFT code, 10 runs (367 atoms): 285 to 672 s each on 16 vCPUs (AMD EPYC, Intel Xeon)."]}